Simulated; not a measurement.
{"formula": "BaScAu2Sb2", "space_group": "P-3m1", "property": "optical response and colour of a metal", "method": {"name": "r²SCAN+rVV10", "program": "dft", "known_error": "In our tests on 21 metals, its reflectance near 633 nm missed the measured one by 4 percentage points in the median, but by 19 to 28 in copper, TiN and AuAl₂, and in an earlier test by 38 in VN."}, "notes": ["The spectrum is that of independent particles, without local fields or spin–orbit coupling. The free electrons' damping isn't calculated, but taken as 0.1 eV. The transitions between bands are smeared by 0.1 eV, and their lifetimes, which would smooth peaks and dips, are left out.", "A reflectance is a flat surface's at normal incidence, and the colour is that of its mirror reflection in daylight. They and ε are means over polarisations. The film is free-standing and has that mean ε, and the sunlight is AM1.5G. The sphere is far smaller than the wavelength, and a value for a range is a mean over photon energy.", "r²SCAN+rVV10 puts the filled d bands of Au too high, so any transitions from them begin too low, in a true metal by some tenths of an eV.", "The lowest plasmon is taken as the first energy at which ε₁ rises through zero with an ε₂ under 2, or under 5 if that zero is sharp. The strongest peak of energy loss can lie far higher. Over 8 eV ε₁ often grazes zero, so the plasmon can be many eV wide, and another zero could have counted. Its energy hasn't been tested against measurement."], "values": {"unscreened_plasma_energy_of_free_electrons_eV": 2.69, "least_unscreened_plasma_energy_over_polarisations_eV": 0.94, "polarisation_of_plasmon_and_onset": "across c", "lowest_plasmon_eV": 11.62, "interband_onset_eV": null, "reflectance_percent": {"450 nm": 43, "550 nm": 45, "633 nm": 49, "650 nm": 49}, "permittivity_at_633_nm": {"ε1": 4.6, "ε2": 19}, "interband_ε2": {"0.5 eV": 14, "0.75 eV": 13, "1 eV": 13, "1.25 eV": 13, "1.5 eV": 23, "2 eV": 19, "3 eV": 10, "5 eV": 7.8}, "colour_CIELAB": {"L*": 74, "a*": 2, "b*": 4, "C*": 4}, "sunlight_absorbed_by_an_opaque_piece_percent": 53, "daylight_through_a_10_nm_film_percent": 28, "width_of_hyperbolic_range_eV": 0.11, "absorption_of_a_small_sphere_in_water_um2_per_um3": {"400 to 700 nm": 16, "700 to 1350 nm": 4.3}, "mean_interband_ε2_from_800_to_2500_nm": 15}, "structure": {"cell": {"a": 4.63, "c": 8.331}, "sites": [["Ba", "1a", 0, 0, 0], ["Sc", "1b", 0, 0, 0.5], ["Au", "2d", "1/3", "2/3", 0.3385], ["Sb", "2d", "1/3", "2/3", 0.7301]], "relaxed_in": "r²SCAN+rVV10", "starting_structure": "a calculated one from the Alexandria database"}, "ground_state": {"method": "r²SCAN+rVV10", "program": "dft", "energy_above_hull_meV_per_atom": 92, "magnetic_order": "none"}, "notes_on_the_results": {"notes": ["The free electrons' plasma energy is 2.69 eV (3.2 across c and 0.9 along c). The plasmon is given for light polarised across c, where the crystal conducts best. That polarisation's ε₁ first rises through zero at 0.72 eV, but with an ε₂ of 20 that is too damped to count as a plasmon. The lowest zero that is sharp, or has little loss, is the plasmon at 11.62 eV.", "Up to 8 eV, the mean ε₂ of the transitions between bands has a local peak of 25 at 1.6 eV. For light polarised across c, the ε₂ of the transitions between bands is already over 1 at 0.3 eV, the lowest energy that is looked at, so no onset is given. A clear window, in which it stays under 1 just above the plasmon, is looked for only where the plasmon lies under 5 eV.", "The absorption of a small sphere of it in water has no strong, clear peak between 0.5 and 5 eV, but rises to 60 μm² per μm³ by 5 eV. The sphere's plasmon needs ε₁ near −3.5 and a small ε₂.", "From 0.3 eV, the lowest energy that is looked at, to 0.41 eV the crystal is hyperbolic: ε₁ is negative for one polarisation and positive for another, and in both larger in size than ε₂. The loss matters least at 0.31 eV, where ε is −72 + 55i across c and 11 + 8.3i along c. Its upper end is set by the negative ε₁, and just beyond it ε is −32 + 32i across c."]}, "run_times": {"this_property": ["r²SCAN+rVV10 single point with independent-particle optics (6 atoms, 450 k-points, 99 bands, k·p interpolation between the k-points): 2.0 min on 4 vCPUs (Intel Xeon)."]}}